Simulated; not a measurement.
{"material": "amorphous SiO₂/largely crystalline HfO₂ with an oxide layer of 75% C and 25% Dy", "family": "dipole layers between amorphous silica and largely crystalline hafnia", "design": {"dopant": "Dy", "codopant": "C", "share": 75}, "added_cations_1e14_per_cm2": {"C": 5.44, "Dy": 1.81}, "method": "Learned potentials made this structure. NEP89 quenched the two films, and PET-MAD relaxed them, and then, with every mass set to 25 u, melted the middle of the stack at 5000 K, held it at 3200 K for 4.5 ps, cooled it to 1400 K in 9 ps and then to 100 K, and relaxed it. r²SCAN in our DFT code at 500 eV (PAW, Γ point, dipole correction) then relaxed it for up to 12 steps, towards 0.12 eV/Å. Atoms tagged 0 stayed where the potentials put them, and those tagged 2 moved as one body. The undoped stacks' and crystalline oxides' values were calculated beforehand in our DFT code, with the same PAW files. A threshold shift is the vacuum step of a blank, which is the same stack with a layer of HfO₂, less this stack's. The learned potential is poor for open 4f shells, so it melted Y in place of Dy, and only the DFT relaxation tells the two apart. There Dy is trivalent, with its 4f electrons held in the core, so their levels are left out of the gap. In trials with C alone, no chain of bonds joined the silica to the hafnia in 12 of 16 cells. The shift of such a cell is that of two separate faces with the oxide between them, and not of a bonded gate stack. About half of the carbon was free CO₂.", "check_against_measurements": "This method missed its check: for six elements, differences between mean shifts were 0.32 V off, where 0.25 was allowed and predicting no change gives 0.44. That supports a large change's direction, and not its size. The other quantities are unchecked. No measured shift was compared for C. Measured with Dy alone, in other stacks: about −0.25 V from a 1 nm cap, of which an unknown share reached the interface (Van Elshocht et al., Journal of Vacuum Science and Technology B 27, 209, 2009).", "limits": "There is no silicon channel, gate metal or fixed charge, and the layer was put at the interface by hand. The potentials have no explicit long-range electrostatics. PET-MAD's energies favour large dipoles more than r²SCAN's do, so it probably exaggerates differences between layers. The slab's free faces can set its gap. The melt's height is fixed by an assumed volume for each oxide, which the added thickness mostly repeats.", "note": "This is one small glass. Its step scatters from glass to glass by 0.6 to 1.2 V, depending on the layer, so only the mean of many is a prediction. A state's shares are as our DFT code divides it among the atoms, and another division would give other shares.", "caution": "Some of these results are doubtful; see the notes after them.", "zero_of_the_shifts": "The blank only adds HfO₂ to HfO₂, which should shift nothing, yet its vacuum step lies 0.26 ± 0.05 V from that of the stack with no layer, for an unknown cause. So the zero of these shifts is unsure by about that much, and those from the blank were mostly more negative than the measured ones.", "r2SCAN": {"vacuum_step_hafnia_less_silica_eV": -1.665, "slab_gap_eV": 4.226, "highest_filled_state_shares": {"Si": 0.0, "O": 0.94, "Hf": 0.06, "Dy": 0.0, "C": 0.0}, "lowest_empty_state_shares": {"Si": 0.0, "O": 0.39, "Hf": 0.61, "Dy": 0.0, "C": 0.0}, "threshold_shift_V": -0.13, "largest_force_left_eV_per_angstrom": 0.709, "dopants": {"C": {"effective_coordination_number": 2.31, "oxygen_bond_angstrom": 1.204, "share_of_its_oxygens_on_Si": 0.0, "share_of_its_oxygens_on_Hf": 0.21}, "Dy": {"effective_coordination_number": 4.02, "oxygen_bond_angstrom": 2.17, "share_of_its_oxygens_on_Si": 0.22, "share_of_its_oxygens_on_Hf": 0.44}}, "Si_O_Si_bridges": 47, "oxygens_on_one_Si": 2, "O_O_bonds": 0}, "structure_from_the_learned_potentials": {"cell_angstrom": [10.5, 10.5, 30.0], "elements": "Si O O Si O O Si O O O O O O O O O O O Si Si O Si O O O O Si Si O O Si O O Si Si O Si O Si Si O O O O Si Si O O O O O O O Si Si O O O Si Si Si O O Si O O O Si O O O Si O O O O Hf O O O O Hf O O O O Hf O O O O O O Hf O Hf O O Hf O O O O Hf Hf Hf Hf Hf O Hf Hf Hf Hf O Hf Hf Hf O Hf O O O O Hf O Hf O O O O O O O O O O Hf O O Hf O Hf O O Dy O O O C O O O C O O C C C O O O C Dy O O O O", "tags": "00100110100011011001000010011011101100100111100001101101110010010111010111121121111211222212122221221222112121112122112211122111221212221122211211111111111111111111111", "positions_angstrom": [[9.808, 4.388, 6.03], [6.827, 3.411, 7.823], [9.76, 6.497, 12.058], [0.954, 9.727, 6.477], [6.502, 7.398, 5.481], [4.874, 6.676, 9.893], [3.003, 4.501, 9.176], [2.878, 5.903, 8.385], [8.692, 7.486, 9.811], [0.759, 0.532, 5.491], [5.803, 4.938, 6.033], [9.678, 7.114, 7.485], [5.278, 5.579, 12.26], [4.169, 1.181, 11.586], [9.866, 4.404, 7.644], [3.064, 8.369, 9.241], [9.357, 1.665, 12.002], [4.779, 7.23, 7.318], [6.358, 0.833, 6.465], [8.559, 0.356, 11.289], [8.28, 4.0, 5.635], [10.03, 7.358, 5.922], [0.396, 3.266, 5.537], [7.738, 0.859, 7.364], [6.382, 4.47, 10.152], [0.888, 8.255, 5.796], [6.811, 3.658, 6.227], [10.063, 6.945, 10.548], [2.351, 9.898, 11.264], [4.859, 0.7, 7.181], [0.109, 4.226, 9.038], [3.094, 7.317, 11.689], [5.942, 2.961, 12.217], [3.263, 0.778, 7.615], [5.824, 3.418, 9.061], [3.236, 4.825, 10.765], [3.914, 7.117, 8.661], [10.159, 9.804, 7.499], [5.704, 1.644, 11.294], [6.037, 6.415, 6.676], [4.265, 3.652, 8.642], [10.482, 3.939, 12.399], [5.85, 1.952, 9.718], [1.642, 3.72, 8.894], [4.131, 6.12, 11.238], [0.844, 1.93, 6.342], [7.196, 6.24, 7.835], [6.655, 10.052, 5.484], [10.175, 5.834, 5.355], [1.508, 1.905, 11.286], [0.113, 5.649, 9.771], [2.39, 1.992, 6.905], [0.745, 8.038, 10.532], [2.745, 0.906, 10.817], [7.415, 8.677, 5.878], [8.904, 9.821, 12.455], [9.937, 3.113, 9.99], [3.055, 0.957, 9.222], [9.21, 0.554, 8.011], [8.287, 7.394, 8.253], [0.033, 2.642, 11.426], [6.299, 2.237, 5.62], [8.869, 8.301, 5.234], [2.308, 8.394, 10.699], [10.222, 1.77, 7.541], [7.86, 4.73, 12.319], [6.932, 0.621, 11.546], [6.388, 4.458, 11.775], [7.6, 8.695, 7.52], [8.966, 0.349, 9.666], [2.43, 9.941, 7.145], [9.378, 5.102, 12.799], [9.776, 5.802, 20.831], [4.159, 3.428, 14.393], [6.017, 7.704, 20.287], [6.245, 8.958, 24.755], [6.055, 3.86, 18.911], [3.082, 7.735, 20.25], [2.747, 8.96, 24.757], [2.989, 2.733, 20.952], [8.344, 8.146, 19.483], [9.645, 9.672, 19.404], [6.257, 2.612, 20.464], [4.492, 6.555, 22.752], [1.229, 5.448, 19.111], [9.605, 4.262, 17.135], [4.49, 2.557, 24.329], [9.743, 6.519, 24.714], [0.994, 9.279, 22.944], [2.744, 3.705, 24.766], [4.3, 7.135, 15.572], [6.241, 1.264, 24.7], [6.431, 4.09, 16.622], [2.744, 10.394, 23.223], [0.986, 1.309, 22.744], [6.246, 10.395, 23.227], [4.49, 1.304, 22.743], [4.456, 5.202, 19.037], [9.745, 10.399, 23.23], [9.745, 8.962, 24.761], [9.167, 2.905, 20.096], [4.495, 9.277, 22.938], [7.994, 1.308, 22.747], [4.495, 7.811, 24.333], [0.897, 1.403, 17.102], [7.984, 1.51, 20.71], [0.991, 2.557, 24.334], [2.765, 3.854, 19.44], [6.238, 3.706, 24.756], [1.218, 6.739, 20.605], [7.834, 6.478, 20.507], [9.996, 4.283, 18.988], [7.996, 7.811, 24.334], [6.945, 2.295, 17.728], [6.242, 5.145, 23.233], [2.742, 5.146, 23.239], [4.53, 6.416, 20.669], [1.149, 2.96, 18.502], [0.994, 7.813, 24.338], [9.742, 1.266, 24.704], [6.238, 5.274, 21.103], [2.202, 0.119, 17.758], [2.852, 0.048, 20.991], [9.744, 5.149, 23.24], [7.997, 6.557, 22.751], [2.715, 9.546, 19.322], [9.58, 0.112, 21.109], [6.21, 0.092, 21.124], [7.994, 4.031, 22.946], [7.998, 9.28, 22.941], [2.739, 5.358, 21.124], [2.744, 6.518, 24.71], [7.846, 0.242, 19.166], [2.74, 1.264, 24.694], [0.993, 4.032, 22.952], [6.247, 6.515, 24.704], [6.39, 9.431, 19.309], [0.802, 8.519, 19.647], [4.489, 4.028, 22.941], [7.992, 2.559, 24.333], [9.741, 3.708, 24.766], [4.447, 1.413, 20.572], [7.788, 5.177, 18.964], [0.99, 6.56, 22.756], [8.886, 0.599, 14.362], [10.055, 0.326, 17.926], [7.782, 7.512, 16.295], [7.968, 9.658, 15.759], [3.424, 3.004, 15.164], [6.498, 9.001, 17.303], [5.923, 8.435, 11.841], [1.037, 7.475, 15.013], [7.435, 8.731, 16.432], [5.672, 9.574, 13.844], [0.136, 1.179, 15.303], [5.81, 9.009, 12.838], [3.864, 7.585, 16.537], [6.997, 2.858, 16.58], [1.907, 5.425, 14.372], [9.343, 5.329, 14.359], [4.312, 2.68, 18.784], [1.446, 6.444, 14.673], [8.23, 5.4, 16.087], [2.697, 2.574, 15.969], [4.604, 10.296, 19.109], [7.531, 2.421, 15.54], [3.409, 8.001, 17.523]]}, "structure_after_r2SCAN": {"cell_angstrom": [10.5, 10.5, 30.0], "elements": "Si O O Si O O Si O O O O O O O O O O O Si Si O Si O O O O Si Si O O Si O O Si Si O Si O Si Si O O O O Si Si O O O O O O O Si Si O O O Si Si Si O O Si O O O Si O O O Si O O O O Hf O O O O Hf O O O O Hf O O O O O O Hf O Hf O O Hf O O O O Hf Hf Hf Hf Hf O Hf Hf Hf Hf O Hf Hf Hf O Hf O O O O Hf O Hf O O O O O O O O O O Hf O O Hf O Hf O O Dy O O O C O O O C O O C C C O O O C Dy O O O O", "tags": "00100110100011011001000010011011101100100111100001101101110010010111010111121121111211222212122221221222112121112122112211122111221212221122211211111111111111111111111", "positions_angstrom": [[9.808, 4.388, 6.03], [6.827, 3.411, 7.823], [9.729, 6.421, 12.093], [0.954, 9.727, 6.477], [6.502, 7.398, 5.481], [4.88, 6.668, 9.89], [2.996, 4.497, 9.171], [2.878, 5.903, 8.385], [8.688, 7.457, 9.817], [0.759, 0.532, 5.491], [5.803, 4.938, 6.033], [9.678, 7.114, 7.485], [5.293, 5.54, 12.249], [4.204, 1.087, 11.579], [9.866, 4.404, 7.644], [3.049, 8.348, 9.255], [9.449, 1.473, 11.955], [4.779, 7.23, 7.318], [6.358, 0.833, 6.465], [8.559, 0.27, 11.217], [8.28, 4.0, 5.635], [10.03, 7.358, 5.922], [0.396, 3.266, 5.537], [7.738, 0.859, 7.364], [6.41, 4.443, 10.157], [0.888, 8.255, 5.796], [6.811, 3.658, 6.227], [10.035, 6.892, 10.584], [2.34, 9.854, 11.27], [4.859, 0.7, 7.181], [0.09, 4.18, 9.043], [3.115, 7.287, 11.699], [5.929, 2.918, 12.205], [3.263, 0.778, 7.615], [5.824, 3.409, 9.06], [3.245, 4.813, 10.758], [3.914, 7.117, 8.661], [10.159, 9.804, 7.499], [5.722, 1.598, 11.281], [6.037, 6.415, 6.676], [4.265, 3.652, 8.642], [10.494, 3.84, 12.324], [5.844, 1.943, 9.713], [1.636, 3.717, 8.892], [4.149, 6.097, 11.235], [0.844, 1.93, 6.342], [7.196, 6.24, 7.835], [6.655, 10.052, 5.484], [10.175, 5.834, 5.355], [1.558, 1.864, 11.262], [0.058, 5.583, 9.81], [2.39, 1.992, 6.905], [0.746, 7.958, 10.572], [2.772, 0.846, 10.813], [7.415, 8.677, 5.878], [8.876, 9.553, 12.198], [9.942, 3.013, 9.955], [3.075, 0.926, 9.223], [9.21, 0.554, 8.011], [8.287, 7.394, 8.253], [0.051, 2.526, 11.386], [6.299, 2.237, 5.62], [8.869, 8.301, 5.234], [2.302, 8.344, 10.716], [10.222, 1.77, 7.541], [7.862, 4.644, 12.376], [6.956, 0.578, 11.51], [6.4, 4.412, 11.778], [7.6, 8.695, 7.52], [8.95, 0.304, 9.619], [2.43, 9.941, 7.145], [9.414, 4.988, 12.8], [10.012, 4.677, 20.387], [3.921, 3.153, 14.124], [6.243, 6.582, 19.902], [6.476, 7.807, 24.331], [6.301, 2.804, 18.648], [3.314, 6.594, 19.757], [2.978, 7.81, 24.333], [3.195, 1.611, 20.548], [8.561, 7.092, 19.174], [9.884, 8.589, 18.957], [6.459, 1.467, 20.137], [4.723, 5.405, 22.328], [1.475, 4.372, 18.666], [9.846, 3.243, 16.744], [4.721, 1.407, 23.905], [9.975, 5.368, 24.29], [1.225, 8.129, 22.52], [2.975, 2.555, 24.342], [5.142, 6.251, 15.208], [6.472, 0.114, 24.276], [6.575, 3.066, 16.334], [2.975, 9.244, 22.799], [1.217, 0.159, 22.32], [6.477, 9.245, 22.803], [4.721, 0.154, 22.319], [4.685, 4.105, 18.636], [9.976, 9.249, 22.806], [9.976, 7.812, 24.337], [9.28, 1.87, 19.678], [4.726, 8.127, 22.514], [8.225, 0.158, 22.323], [4.727, 6.661, 23.909], [1.178, 0.335, 16.743], [8.212, 0.388, 20.29], [1.222, 1.407, 23.91], [3.0, 2.749, 19.045], [6.47, 2.556, 24.332], [1.443, 5.626, 20.175], [8.07, 5.393, 20.1], [10.253, 3.177, 18.584], [8.228, 6.661, 23.91], [7.253, 1.303, 17.422], [6.473, 3.995, 22.808], [2.974, 3.996, 22.815], [4.748, 5.31, 20.249], [1.344, 1.844, 18.195], [1.226, 6.663, 23.914], [9.973, 0.116, 24.28], [6.474, 4.115, 20.635], [2.454, -1.013, 17.331], [3.061, -1.086, 20.58], [9.975, 3.998, 22.816], [8.228, 5.407, 22.327], [2.944, 8.424, 18.911], [9.821, -0.999, 20.668], [6.458, -1.05, 20.715], [8.226, 2.881, 22.522], [8.229, 8.13, 22.517], [2.964, 4.238, 20.702], [2.975, 5.368, 24.286], [8.071, -0.862, 18.737], [2.971, 0.114, 24.27], [1.224, 2.882, 22.528], [6.478, 5.365, 24.28], [6.614, 8.33, 18.955], [1.02, 7.423, 19.272], [4.72, 2.878, 22.517], [8.223, 1.409, 23.909], [9.972, 2.558, 24.342], [4.662, 0.3, 20.164], [7.995, 4.189, 18.493], [1.221, 5.41, 22.332], [9.023, -0.217, 14.273], [10.269, -0.673, 17.52], [8.159, 6.616, 16.429], [8.21, 8.6, 15.414], [3.354, 2.55, 14.927], [6.59, 8.11, 16.881], [5.849, 8.393, 12.0], [0.641, 6.867, 16.139], [7.674, 7.78, 16.21], [6.003, 9.716, 13.912], [0.433, 0.256, 14.956], [5.933, 9.057, 12.948], [4.502, 6.598, 16.103], [7.211, 1.888, 16.29], [1.946, 5.114, 15.322], [9.479, 5.071, 14.369], [4.569, 1.587, 18.423], [1.263, 5.975, 15.717], [8.344, 4.504, 16.016], [2.795, 1.95, 15.77], [4.823, 9.183, 18.734], [7.752, 1.487, 15.231], [3.819, 6.907, 16.998]]}, "notes_on_the_results": {"known_limit": "Where our DFT code holds a lanthanide's 4f shell in the core, it uses pslibrary's PAW files with an added f projector. That projector was set by agreement with VASP, so a repeat in VASP isn't wholly independent. "}, "run_times": ["melt and quench of 2 cells with the learned potential PET-MAD, 64 runs (167 atoms): 2,157 to 5,094 s each on 4 vCPUs (AMD EPYC, Intel Xeon).", "r²SCAN relaxation in our DFT code, 122 runs (167 atoms): 182 to 1,385 s each on 16 vCPUs (AMD EPYC, Intel Xeon).", "HSE06 single point in our DFT code, 4 runs (167 atoms): 470 to 719 s each on 16 vCPUs (AMD EPYC).", "r²SCAN relaxation in our DFT code (167 atoms): 643 s on 16 vCPUs (AMD EPYC)."]}